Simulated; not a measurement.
{"material": "amorphous SiO₂/largely crystalline HfO₂ with an oxide layer of 75% Pr and 25% Gd", "family": "dipole layers between amorphous silica and largely crystalline hafnia", "design": {"dopant": "Pr", "codopant": "Gd", "share": 25}, "added_cations_1e14_per_cm2": {"Gd": 1.81, "Pr": 5.44}, "method": "Learned potentials made this structure. NEP89 quenched the two films, and PET-MAD relaxed them, and then, with every mass set to 25 u, melted the middle of the stack at 5000 K, held it at 3200 K for 4.5 ps, cooled it to 1400 K in 9 ps and then to 100 K, and relaxed it. r²SCAN in VASP at 420 eV (PAW, Γ point, dipole correction) then relaxed it for up to 12 steps, towards 0.12 eV/Å. Atoms tagged 0 stayed where the potentials put them, and those tagged 2 moved as one body. A threshold shift is the vacuum step of a blank, which is the same stack with a layer of HfO₂, less this stack's. The learned potential is poor for open 4f shells, so it melted Y in place of Gd, and only the DFT relaxation tells the two apart. There Gd is trivalent, with its 4f electrons held in the core, so their levels are left out of the gap. The learned potential is poor for open 4f shells, so it melted La in place of Pr, and only the DFT relaxation tells the two apart. There Pr is trivalent, with its 4f electrons held in the core, so their levels are left out of the gap. Our DFT code has no PAW file of Eu, Gd or Yb with 4f in the core, so VASP calculated these cells. The undoped ones are our DFT code's.", "check_against_measurements": "This method missed its check: for six elements, differences between mean shifts were 0.32 V off, where 0.25 was allowed and predicting no change gives 0.44. That supports a large change's direction, and not its size. The other quantities are unchecked. Measured with Gd alone, in other stacks: about −0.35 V from a cap of unknown dose, though +0.11 V without the gate's silicon overlayer (Caraveo-Frescas et al., Applied Physics Letters, 2012). No measured shift was compared for Pr.", "limits": "There is no silicon channel, gate metal or fixed charge, and the layer was put at the interface by hand. The potentials have no explicit long-range electrostatics. PET-MAD's energies favour large dipoles more than r²SCAN's do, so it probably exaggerates differences between layers. The slab's free faces can set its gap. The melt's height is fixed by an assumed volume for each oxide, which the added thickness mostly repeats.", "note": "This is one small glass. Its step scatters from glass to glass by 0.6 to 1.2 V, depending on the layer, so only the mean of many is a prediction. A state's shares are of its weight inside VASP's PAW spheres, and another division would give other shares.", "caution": "Some of these results are doubtful; see the notes after them.", "zero_of_the_shifts": "The blank only adds HfO₂ to HfO₂, which should shift nothing, yet its vacuum step lies 0.26 ± 0.05 V from that of the stack with no layer, for an unknown cause. So the zero of these shifts is unsure by about that much, and those from the blank were mostly more negative than the measured ones.", "threshold_shift_of_all_cells_V": {"mean": -0.551, "standard_error": 0.065, "cells": 128, "mean_from_the_stack_with_no_layer": -0.287}, "r2SCAN": {"vacuum_step_hafnia_less_silica_eV": -2.375, "slab_gap_eV": 3.881, "highest_filled_state_shares": {"O": 0.96, "Si": 0.01, "Hf": 0.0, "Pr": 0.01, "Gd": 0.02}, "lowest_empty_state_shares": {"O": 0.14, "Si": 0.0, "Hf": 0.86, "Pr": 0.0, "Gd": 0.0}, "threshold_shift_V": 0.685, "largest_force_left_eV_per_angstrom": 0.098, "dopants": {"Gd": {"effective_coordination_number": 5.46, "oxygen_bond_angstrom": 2.287, "share_of_its_oxygens_on_Si": 0.82, "share_of_its_oxygens_on_Hf": 0.27}, "Pr": {"effective_coordination_number": 5.95, "oxygen_bond_angstrom": 2.448, "share_of_its_oxygens_on_Si": 0.62, "share_of_its_oxygens_on_Hf": 0.5}}, "Si_O_Si_bridges": 37, "oxygens_on_one_Si": 23, "O_O_bonds": 0}, "structure_from_the_learned_potentials": {"cell_angstrom": [10.5, 10.5, 29.0], "elements": "O O O O O O O O O Si O O Si Si O Si Si Si O O O O O O O Si O O O O O Si O O O O O O O O O O Si Si Si O Si O O O Si O O O Si Si O O Si Si Si O Si O Si Si O O Si O Si Si O Hf O O O O O O O Hf Hf O O O Hf Hf O Hf O O O Hf Hf O Hf O O O Hf O O O O O O Hf O O O O Hf O O Hf O Hf Hf O O O O Hf O Hf O O O O O Hf O Hf Hf O Hf Hf O Hf O Hf O O Pr O O Pr O Pr O Gd O O O O O O Gd Pr O Pr Pr O", "tags": "10010001001010111010110111011000110111100011001000000010111011111011000022212112122111212112221111111212121121222111112212211211122222122122212211111111111111111111", "positions_angstrom": [[2.229, 2.088, 10.135], [7.977, 2.748, 6.694], [0.426, 9.484, 7.277], [0.386, 8.306, 11.407], [2.584, 2.646, 5.567], [4.185, 0.449, 6.028], [9.515, 9.741, 5.09], [1.657, 5.768, 9.709], [2.039, 4.202, 7.593], [7.746, 1.691, 7.89], [9.423, 10.33, 11.926], [6.371, 1.012, 7.433], [2.034, 0.751, 9.257], [0.568, 9.525, 5.65], [6.767, 2.374, 20.102], [5.245, 4.801, 9.454], [5.593, 6.026, 12.347], [9.56, 9.828, 8.064], [6.694, 1.936, 11.85], [1.297, 8.131, 5.153], [8.654, 5.942, 10.003], [9.228, 9.117, 9.489], [8.597, 4.931, 5.453], [1.054, 0.48, 15.047], [7.507, 2.151, 9.438], [3.573, 4.106, 13.498], [0.085, 3.268, 6.065], [9.999, 7.569, 17.129], [5.461, 5.716, 10.789], [8.351, 9.051, 7.309], [9.152, 0.88, 7.894], [5.559, 10.349, 6.686], [5.327, 9.846, 12.876], [2.568, 5.295, 13.792], [2.138, 6.81, 7.328], [1.265, 1.291, 12.497], [0.614, 0.126, 9.802], [5.402, 0.608, 9.949], [0.453, 3.627, 11.529], [9.245, 4.48, 8.037], [2.243, 1.184, 7.719], [7.773, 6.522, 7.404], [1.693, 2.57, 11.596], [10.131, 1.126, 15.57], [9.147, 3.828, 6.528], [1.614, 5.299, 5.27], [4.36, 8.765, 12.154], [8.038, 7.598, 5.067], [1.598, 0.23, 5.317], [6.657, 4.666, 8.664], [1.607, 3.85, 6.075], [4.051, 5.562, 8.587], [10.165, 6.702, 6.433], [6.602, 9.758, 5.546], [6.112, 2.008, 10.351], [1.216, 6.734, 5.993], [3.08, 3.136, 12.299], [9.703, 0.032, 16.718], [4.672, 9.763, 9.421], [2.69, 1.112, 6.15], [5.578, 2.869, 18.947], [4.639, 7.275, 12.793], [10.172, 9.566, 10.69], [3.088, 10.061, 9.457], [8.225, 5.482, 13.698], [8.066, 5.465, 8.584], [5.08, 3.241, 9.974], [3.671, 10.014, 15.828], [8.619, 6.443, 6.031], [5.19, 9.317, 7.918], [2.451, 5.576, 8.341], [8.099, 9.102, 5.697], [5.641, 4.05, 22.116], [4.171, 7.55, 23.503], [2.876, 2.303, 23.878], [2.067, 5.838, 20.182], [5.318, 9.3, 23.928], [1.31, 8.038, 14.814], [9.31, 2.058, 19.488], [8.171, 4.051, 21.926], [4.225, 2.199, 19.788], [6.758, 5.8, 22.406], [1.507, 2.303, 22.403], [1.818, 4.108, 18.217], [0.926, 5.678, 16.166], [9.039, 1.248, 14.377], [1.508, 9.302, 22.401], [10.123, 6.868, 15.182], [0.069, 2.3, 23.93], [2.916, 0.6, 19.718], [5.858, 1.128, 15.104], [2.877, 9.305, 23.875], [2.875, 5.806, 23.877], [4.171, 0.55, 23.506], [8.282, 3.944, 19.718], [4.781, 7.124, 19.201], [2.956, 3.95, 19.843], [2.192, 7.347, 17.953], [10.362, 2.49, 16.401], [7.19, 0.092, 17.95], [3.025, 7.623, 19.768], [2.921, 7.552, 21.918], [5.169, 5.547, 16.466], [5.316, 5.799, 23.928], [8.272, 5.845, 15.281], [8.126, 5.803, 23.882], [6.599, 9.179, 15.95], [5.366, 0.062, 16.875], [0.391, 4.052, 22.116], [7.016, 9.272, 20.389], [0.392, 7.552, 22.115], [0.07, 9.302, 23.928], [9.422, 7.551, 23.508], [1.664, 2.392, 20.278], [4.807, 4.378, 19.133], [5.99, 5.939, 18.216], [7.424, 7.396, 18.037], [0.591, 5.99, 18.187], [4.17, 4.049, 23.506], [8.171, 0.552, 21.924], [9.236, 9.331, 19.074], [8.127, 2.303, 23.883], [8.173, 7.55, 21.924], [0.411, 2.59, 18.291], [9.986, 6.643, 19.724], [6.759, 2.302, 22.408], [1.984, 9.321, 20.244], [9.778, 4.372, 18.505], [6.956, 3.946, 18.182], [2.921, 0.552, 21.92], [5.643, 0.552, 22.116], [9.424, 0.55, 23.507], [0.392, 0.552, 22.112], [1.506, 5.803, 22.402], [8.33, 7.623, 19.849], [5.318, 2.3, 23.933], [6.759, 9.301, 22.406], [8.092, 0.337, 19.67], [5.645, 7.55, 22.115], [9.421, 4.051, 23.51], [8.127, 9.304, 23.881], [8.381, 8.975, 16.947], [2.919, 4.052, 21.922], [0.068, 5.802, 23.931], [3.707, 0.856, 13.945], [3.948, 3.139, 14.749], [7.094, 6.348, 12.864], [6.218, 3.458, 15.505], [5.38, 2.097, 17.521], [9.018, 2.304, 12.201], [7.225, 5.743, 20.171], [0.835, 9.602, 13.256], [2.907, 9.328, 12.591], [5.081, 4.741, 13.22], [4.81, 8.632, 10.583], [9.709, 6.02, 13.214], [4.073, 10.034, 18.525], [9.044, 8.653, 14.908], [0.034, 5.992, 11.01], [1.558, 9.517, 16.913], [1.639, 0.955, 18.197], [7.357, 10.005, 13.857], [3.085, 6.51, 15.554], [7.934, 3.902, 13.569]]}, "structure_after_r2SCAN": {"cell_angstrom": [10.5, 10.5, 29.0], "elements": "O O O O O O O O O Si O O Si Si O Si Si Si O O O O O O O Si O O O O O Si O O O O O O O O O O Si Si Si O Si O O O Si O O O Si Si O O Si Si Si O Si O Si Si O O Si O Si Si O Hf O O O O O O O Hf Hf O O O Hf Hf O Hf O O O Hf Hf O Hf O O O Hf O O O O O O Hf O O O O Hf O O Hf O Hf Hf O O O O Hf O Hf O O O O O Hf O Hf Hf O Hf Hf O Hf O Hf O O Pr O O Pr O Pr O Gd O O O O O O Gd Pr O Pr Pr O", "tags": "10010001001010111010110111011000110111100011001000000010111011111011000022212112122111212112221111111212121121222111112212211211122222122122212211111111111111111111", "positions_angstrom": [[2.263, 2.202, 10.098], [7.977, 2.748, 6.694], [0.426, 9.484, 7.277], [0.404, 8.504, 11.432], [2.584, 2.646, 5.567], [4.185, 0.449, 6.028], [9.515, 9.741, 5.09], [1.71, 5.819, 9.72], [2.039, 4.202, 7.593], [7.746, 1.691, 7.89], [9.344, 10.519, 11.848], [6.371, 1.012, 7.433], [2.058, 0.83, 9.267], [0.568, 9.525, 5.65], [7.145, 2.763, 19.874], [5.26, 4.846, 9.475], [5.642, 6.159, 12.324], [9.56, 9.828, 8.064], [6.821, 1.952, 11.881], [1.297, 8.131, 5.153], [8.635, 5.971, 9.999], [9.247, 9.149, 9.502], [8.597, 4.931, 5.453], [1.423, 0.816, 14.928], [7.536, 2.192, 9.43], [3.602, 4.231, 13.48], [0.085, 3.268, 6.065], [10.294, 7.918, 16.981], [5.505, 5.836, 10.767], [8.351, 9.051, 7.309], [9.152, 0.88, 7.894], [5.559, 10.349, 6.686], [5.435, 9.929, 12.883], [2.641, 5.459, 13.732], [2.138, 6.81, 7.328], [1.068, 1.532, 12.358], [0.624, 0.227, 9.785], [5.462, 0.659, 9.966], [0.496, 3.859, 11.428], [9.245, 4.48, 8.037], [2.243, 1.184, 7.719], [7.773, 6.522, 7.404], [1.7, 2.759, 11.518], [10.478, 1.462, 15.425], [9.147, 3.828, 6.528], [1.614, 5.299, 5.27], [4.418, 8.904, 12.157], [8.038, 7.598, 5.067], [1.598, 0.23, 5.317], [6.657, 4.666, 8.664], [1.607, 3.85, 6.075], [4.051, 5.562, 8.587], [10.165, 6.702, 6.433], [6.602, 9.758, 5.546], [6.186, 2.051, 10.392], [1.216, 6.734, 5.993], [3.072, 3.231, 12.309], [10.062, 0.359, 16.571], [4.708, 9.826, 9.423], [2.69, 1.112, 6.15], [5.941, 3.225, 18.743], [4.649, 7.391, 12.813], [10.157, 9.719, 10.678], [3.132, 10.162, 9.506], [8.337, 5.736, 13.708], [8.066, 5.465, 8.584], [5.146, 3.304, 10.092], [3.951, 10.197, 15.817], [8.619, 6.443, 6.031], [5.19, 9.317, 7.918], [2.451, 5.576, 8.341], [8.099, 9.102, 5.697], [6.046, 4.46, 21.853], [4.576, 7.96, 23.24], [3.281, 2.713, 23.616], [2.462, 6.259, 19.935], [5.723, 9.71, 23.666], [1.52, 8.33, 14.752], [9.683, 2.435, 19.253], [8.576, 4.461, 21.663], [4.578, 2.58, 19.581], [7.163, 6.21, 22.144], [1.912, 2.713, 22.141], [2.187, 4.488, 18.012], [1.175, 5.991, 16.043], [9.347, 1.47, 14.26], [1.913, 9.712, 22.138], [10.356, 7.123, 15.081], [0.474, 2.71, 23.667], [3.277, 0.98, 19.492], [6.042, 1.362, 14.956], [3.282, 9.714, 23.613], [3.28, 6.216, 23.614], [4.576, 0.96, 23.243], [8.643, 4.331, 19.453], [5.159, 7.43, 18.964], [3.343, 4.36, 19.602], [2.552, 7.715, 17.734], [10.707, 2.843, 16.215], [7.552, 0.433, 17.725], [3.45, 8.072, 19.496], [3.326, 7.962, 21.656], [5.384, 5.882, 16.271], [5.721, 6.209, 23.666], [8.446, 6.19, 15.267], [8.53, 6.213, 23.62], [6.89, 9.483, 15.784], [5.683, 0.333, 16.723], [0.796, 4.462, 21.854], [7.409, 9.668, 20.148], [0.797, 7.962, 21.853], [0.474, 9.712, 23.666], [9.827, 7.961, 23.246], [2.042, 2.804, 20.042], [5.201, 4.74, 18.923], [6.353, 6.284, 17.937], [7.75, 7.776, 17.822], [0.962, 6.342, 18.042], [4.575, 4.459, 23.244], [8.576, 0.961, 21.661], [9.622, 9.688, 18.872], [8.532, 2.713, 23.621], [8.578, 7.96, 21.662], [0.802, 2.965, 18.084], [10.311, 6.946, 19.55], [7.164, 2.712, 22.146], [2.308, 9.722, 20.01], [10.155, 4.728, 18.282], [7.31, 4.303, 17.921], [3.326, 0.962, 21.657], [6.048, 0.962, 21.854], [9.829, 0.96, 23.244], [0.797, 0.961, 21.85], [1.911, 6.213, 22.14], [8.694, 7.995, 19.605], [5.723, 2.71, 23.67], [7.164, 9.711, 22.143], [8.499, 0.706, 19.413], [6.05, 7.96, 21.853], [9.826, 4.461, 23.247], [8.532, 9.714, 23.619], [8.692, 9.322, 16.722], [3.324, 4.462, 21.659], [0.473, 6.212, 23.668], [3.861, 0.996, 13.929], [4.015, 3.274, 14.721], [7.13, 6.514, 12.879], [6.285, 3.724, 15.329], [5.718, 2.393, 17.352], [9.17, 2.528, 12.152], [7.591, 6.118, 19.927], [0.819, 9.864, 13.236], [2.991, 9.552, 12.573], [5.133, 4.847, 13.173], [4.851, 8.701, 10.593], [9.813, 6.24, 13.177], [4.452, 10.276, 18.474], [9.344, 8.985, 14.713], [0.057, 6.193, 10.953], [1.762, 9.804, 16.815], [2.034, 1.332, 17.967], [7.511, 10.328, 13.656], [3.324, 6.854, 15.324], [8.064, 4.141, 13.6]]}, "notes_on_the_results": {"known_limit": "Where our DFT code holds a lanthanide's 4f shell in the core, it uses pslibrary's PAW files with an added f projector. That projector was set by agreement with VASP, so a repeat in VASP isn't wholly independent. "}, "run_times": ["melt and quench of 2 cells with the learned potential PET-MAD, 64 runs (164 atoms): 1,934 to 5,823 s each on 4 vCPUs (AMD EPYC, Intel Xeon).", "r²SCAN relaxation in VASP, 128 runs (164 atoms): 898 to 4,539 s each on 16 vCPUs (AMD EPYC, Intel Xeon).", "HSE06 single point in VASP, 4 runs (164 atoms): 1,324 to 2,390 s each on 16 vCPUs (AMD EPYC, Intel Xeon)."]}